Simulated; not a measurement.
{"property": "charge levels of a point defect", "host": "germanium", "formula": "Ge", "space_group": "Fd-3m", "defect": "an interstitial Li", "symbol": "Li_i", "method": "The defects' values and the gaps are calculated by DFT, and not measured. The main ones are the hybrid HSE06's, with r²SCAN's beside them where those were obtained. The program is the DFT code, a plane-wave PAW code, at 420 eV, with one mean-value k-point in each supercell. In every functional the cell is held at r²SCAN's lattice, and the host's sites and the distances between them are r²SCAN's. At each charge r²SCAN relaxed many starts in the small cell (sites, bonds made or broken, spins and random moves), and the best of those in the main cell. HSE06 then relaxed the best few at the charges that might be stable, with further starts where a carrier might settle on one atom. In the main cell the lowest states' energies add r²SCAN's change from that k-point to a 2×2×2 mesh. Charged cells have Kumagai and Oba's correction (Phys. Rev. B 89, 195205), by our own code, with the static permittivity. Band edges are the perfect crystal's in the same functional, a hybrid's from a coarse mesh plus r²SCAN's change to a fine one, and they aren't shifted to the measured gap. As a check of the size, r²SCAN's lowest structures were relaxed again in the large cell. There is no spin–orbit coupling, dispersion term or vibrational energy. Each run's spin is collinear and fixed. Open shells with no net spin were tried only on dangling bonds in a covalent crystal, or where some moments had turned over by themselves. Holes on separate anions were mostly tried only with parallel spins, so their net spin is undecided.", "known_error": "Against 60 measured levels of pairs, most of them in Si and none a deep one in an oxide, this method's HSE06 missed by 0.09 eV on average and by at most 0.42, so close levels or spins may be in the wrong order, and 14 of the 60 came out metastable or at or beyond a band's edge. Against 18 measured binding energies HSE06 missed by 0.21 eV on average and by at most 0.74, nearly always binding too strongly. Other functionals' values weren't checked against measurements. Levels in wide-gap oxides and nitrides are probably less sure, since they move with the share of exact exchange. The large cell moved about 95% of r²SCAN's levels and bindings by 0.09 eV or less, though it tends to move a layered host's further. Searching 61 defects again, with three times the random moves, found a lower state in HSE06 for 5 of them, by 0.2 to 0.5 eV, and at 7 of 183 stable charges.", "definitions": "Each charge has the lowest sites, shape and spin that were found for it, so a level may join states on unlike sites. Levels are thermodynamic. Stable charges, structures and unlabelled values are HSE06's. A level at or just beyond an edge is of a localised state, and may lie inside the real gap, above all where HSE06's is too narrow. Another functional's values are for the same charges, from its own valence band, and may lie outside its own gap. They're left out where no such state was obtained in it, or its lowest isn't counted. A state isn't counted if a carrier has over 30% of its weight spread on the far half of the atoms, so shallow, hydrogen-like levels are missing, and such a donor or acceptor shows as charged across the gap. Nor is one in which the host breaks down at an extreme charge, by joining its anions with more holes than the parts bring or by further atoms leaving their sites, though most that have a milder charge's shape do count, as do most pairs with v_O at +2. Such states weren't searched in full. A state's energy is its cell's less the perfect cell's, with its electrons exchanged at the valence band's top and no reservoir for its atoms. Its nearest atoms are in Å from its middle. An atom's moment is the spin in its share of the cell, which can be a neighbour's dangling bond's. A small v is a vacancy.", "notes_with_values_in_HSE06_unless_they_name_another_method": [], "band_gap_eV": {"HSE06": 0.75, "r2SCAN": 0.35}, "stable_charges_in_HSE06": [1], "charge_transition_levels": [], "states": [{"method": "HSE06, with r²SCAN's change to the finer mesh in its energy", "charge": 1, "stable_for_fermi_levels_eV": [0.0, 0.75], "net_spin_μB": 0, "structure": "One Li lies between the sites, with 10 Ge at 2.54 to 2.86 Å.", "energy_eV": {"HSE06": -205.084}, "of_which_Kumagai_Oba_correction_eV": 0.086, "nearest_atoms": ["Li 0.00 0.00 0.00", "Ge -1.47 -1.46 -1.47", "Ge 1.47 -1.46 1.47", "Ge -1.47 1.47 1.46", "Ge 1.47 1.48 -1.47", "Ge 0.00 0.01 2.86", "Ge 0.00 -2.86 0.00", "Ge 2.86 0.01 -0.01", "Ge -2.86 0.00 0.00", "Ge 0.00 2.86 -0.01", "Ge 0.00 0.01 -2.86"]}], "search": {"charges_tried": [-1, 0, 1, 2, 3], "r2SCAN_relaxations_in_the_small_cell": 249, "r2SCAN_relaxations_in_the_main_cell": 9, "HSE06_relaxations": 1}, "host_crystal": {"lattice": "relaxed in r²SCAN", "primitive_cell_Å": ["0.0000 2.8377 -2.8377", "-2.8373 -2.8377 0.0000", "0.0000 2.8377 2.8377"], "atoms_Å": ["Ge -2.1280 0.7094 -2.1283", "Ge -0.7093 2.1283 2.1283"], "static_permittivity_in_r2SCAN_xx_yy_zz": [17.6, 17.6, 17.6], "supercells": {"small": {"atoms": 64, "nearest_image_Å": 11.3}, "main": {"atoms": 216, "nearest_image_Å": 17.0, "matrix": [[3, 6, 3], [3, 0, 3], [3, 0, -3]], "k_point": [0.23, -0.23, -0.25]}, "large": {"atoms": 440, "nearest_image_Å": 23.7}}}, "run_times": ["search of many r²SCAN relaxations, four at a time, in the small cell, 5 runs (65 atoms): 1,096 to 2,556 s each on 16 vCPUs (AMD EPYC).", "r²SCAN relaxation, in the main cell: 79 s on 32 vCPUs (AMD EPYC).", "r²SCAN relaxation, in the main cell, 9 runs: 6 to 10 s each on one H100.", "HSE06 band edges, in the primitive cell (2 atoms): 10 s on 32 vCPUs (AMD EPYC).", "r²SCAN band edges, in the primitive cell, 2 runs (2 atoms): 6 to 20 s each on 32 vCPUs (AMD EPYC).", "HSE06 relaxation, in the main cell, 2 runs: 16 to 17 s each on one H100.", "r²SCAN single point, in the main cell on 2×2×2 k-points: 239 s on 32 vCPUs (AMD EPYC).", "r²SCAN single point, in the main cell on 2×2×2 k-points, 4 runs: 10 to 19 s each on one H100.", "r²SCAN single point, in the main cell: 5 s on one H100.", "r²SCAN relaxation, in the large cell, 2 runs: 14 to 15 s each on one H100."]}